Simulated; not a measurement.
{"formula": "Cd3SnBr8", "space_group": "R-3m", "property": "relaxed structure and formation energy", "method": {"name": "r²SCAN+rVV10", "program": "dft", "known_error": "On layered crystals in our tests, it missed measured formation enthalpies by 0.08 eV per atom and volumes by 1.9% on average. Its competing phases and elements may have used any of our builds. Put on one zero, their energies agreed within 0.13 meV per atom in nine of ten, but about one magnetic run in fifty ended in another state."}, "notes": ["The values with spin–orbit coupling rest on a further run, with no atom moved. All the others leave it out.", "The hull is built from a list of measured and predicted phases of these elements, in the same method. Most of those were relaxed by a learned potential and then loosely by DFT, which in a few left the potential's cell as it was.", "A label such as Br1 counts that element's sites, in the structure's order.", "The formation energy is relative to hcp Cd, grey Sn and solid Br₂.", "Our list of phases has no other structure of this formula, so none was compared.", "The gap of a halide in r²SCAN+rVV10 is typically 25 to 35% too narrow, by our tests."], "values": {"formation_energy_eV_per_atom": -0.969, "energy_above_hull_meV_per_atom": 26, "cohesive_energy_eV_per_atom": 2.58, "band_gap_eV": 2.12, "gap_is_direct": false, "least_direct_gap_eV": 3.19, "density_g_per_cm3": 5.03, "volume_Å3_per_atom": 30.15, "magnetic_order": "none", "formation_energy_with_spin_orbit_eV_per_atom": -0.962, "band_gap_with_spin_orbit_eV": 2.11, "least_direct_gap_with_spin_orbit_eV": 3.14, "dimensions_of_bonding": 2, "is_polar": false, "nearest_neighbours_Å": {"Cd–Br": 2.79, "Sn–Br": 2.95}, "neighbours": {"Cd": "6 Br (4 at 2.79 and 2 at 2.81 Å) [CdBr₆ octahedron, angles 87 to 93°]", "Sn": "6 Br at 2.95 Å [SnBr₆ octahedron, angles 87 to 93°]", "Br1": "3 Cd at 2.81 Å", "Br2": "2 Cd at 2.79 Å and 1 Sn at 2.95 Å"}, "lowest_mixture_of_other_formulas": [{"formula": "CdBr2", "space_group": "P6_3mc", "share_of_atoms": 0.75, "formation_energy_eV_per_atom": -1.048, "structure_is_from": "the Materials Project"}, {"formula": "SnBr2", "space_group": "Pnma", "share_of_atoms": 0.25, "formation_energy_eV_per_atom": -0.832, "structure_is_from": "the Materials Project"}], "energy_above_that_mixture_meV_per_atom": 26}, "structure": {"cell": {"a": 8.138, "c": 18.921}, "sites": [["Cd", "9d", 0.5, 0, 0.5], ["Sn", "3b", 0, 0, 0.5], ["Br", "6c", 0, 0, 0.2486], ["Br", "18h", 0.1572, 0.8428, 0.0822]], "relaxed_in": "r²SCAN+rVV10", "before_relaxation": {"source": "a calculated one from the Alexandria database", "space_group": "C2/m", "cell": {"a": 14.374, "b": 8.304, "c": 8.396, "beta": 125.5}, "sites": [["Cd", "2a", 0, 0, 0], ["Cd", "4e", 0.25, 0.25, 0], ["Sn", "2b", 0, 0.5, 0], ["Br", "4i", 0.2435, 0, 0.2265], ["Br", "4i", 0.2446, 0, 0.7655], ["Br", "8j", 0.0083, 0.2364, 0.7654]]}}, "notes_on_the_results": {"notes": ["DFT reaches this structure both by itself and after a learned potential has taken the relaxation's first steps. No distortion of lower symmetry was looked for, except any that an order of spins or orbitals brings, so the crystal may be unstable against one.", "The crystal's relaxation began in space group C2/m with 12 atoms in the primitive cell, and ended within 0.03 Å of the higher symmetry of space group R-3m.", "Through its 6 Br, Cd shares edges with 4 Cd and 2 Sn. Through its 6 Br, Sn shares edges with 6 Cd.", "The strongest bonds, judged by their lengths, form layers, and the shortest contact between those is Br–Br at 3.82 Å.", "No moments survive from a start with parallel spins.", "The band gap is indirect, from a point near k = (0.2, 0.4, 1) to Γ. The least direct gap lies at a point near k = (0, 0.13, 0.1). Here k is in the reciprocal axes of the conventional cell."]}, "run_times": {"relaxation_and_ground_state": ["The learned potential PET-MAD, first guess at the structure, which DFT may not use (12 atoms): 13 s on 4 vCPUs (Intel Xeon).", "r²SCAN+rVV10 single point, 3 runs (12 atoms): from 5 s (3×3×3 k-mesh) to 30 s (24 k-points, spin-polarised) on 4 vCPUs, summing to 58 s.", "r²SCAN+rVV10 relaxation, 3 runs (12 atoms): from 5 s (5×5×5 k-mesh, 2 steps) to 16 s (3×3×3 k-mesh, 7 steps) on 16 vCPUs, summing to 27 s.", "r²SCAN+rVV10 relaxation (12 atoms, 16 k-points, 5 steps): 31 s on 4 vCPUs (Intel Xeon).", "r²SCAN+rVV10 single point with band energies (12 atoms, 3×3×3 k-mesh, bands at 42 k-points): 5 s on 16 vCPUs (AMD EPYC).", "r²SCAN+rVV10 single point with band energies (12 atoms, 3×3×3 k-mesh, bands at 28 k-points): 18 s on 4 vCPUs (Intel Xeon).", "r²SCAN+rVV10+SOC single point with band energies (12 atoms, 3×3×3 k-mesh, bands at 12 k-points): 18 s on 16 vCPUs (Intel Xeon).", "Together these used 21 vCPU-minutes."]}}